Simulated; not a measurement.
{"material": "amorphous Y₀.₆Al₀.₄O₁.₅ on SiGe", "family": "amorphous insulators on silicon, germanium and other cubic channels", "design": {"channel": "SiGe", "host": "Y", "guest": "Al", "share": 0.4, "nitrogen": 0}, "what": "one periodic stack of amorphous Y₀.₆Al₀.₄O₁.₅ and SiGe(001), with two interfaces", "formula": "Al20Y30Ge44O91Si44", "method": "A stack is periodic, with two abrupt interfaces on SiGe(001), and has no native oxide, interlayer, hydrogen or fixed charge. The insulator has just enough extra anions to take the electrons of the faces' cut bonds. The channel is an unstrained, ordered cell of eight atoms, and not a random alloy. The insulator was melted and quenched between the faces by the learned potential PET-MAD, with every mass set to 25 u, under restraints that keep the channel whole, its back bonds free of anions, the anions apart and the film unpolarised. Then r²SCAN relaxed it for up to about eight steps at one k-point, with the channel's inner planes held, and lined up the two sides by the potentials at their atoms. The insulator's edges are medians over 6 cells of the glass alone, which PET-MAD quenched and r²SCAN relaxed. They are from PBE0 with 1/ε∞ of exact exchange, in one snapshot of PET-MAD's zero-point and 300 K vibrations. The channel's edges are HSE06's at r²SCAN's lattice, with the valence edge raised as spin–orbit coupling raises r²SCAN's. The code is our DFT code, but for the channel's lattice and spin–orbit shift and the glass's ε∞, which are VASP's.", "check_against_measurements": {"summary": "This method failed its check, against internal photoemission from one group on 12 channels and photoemission from seven groups on silicon. Between channels, a change in the insulator's conduction edge over the channel's valence edge was 0.68 eV off (root mean square), where 0.5 was allowed and predicting no change gives 0.70. A change of insulator was 0.69 eV off for electrons, against 0.64, and 0.87 for holes, against 0.92. Without silica, both were about twice as far off as predicting no change. Against internal photoemission, the conduction edges of insulators other than silica lay 0.5 eV too low on silicon, on average, and 0.5 eV too high on germanium. Barriers for holes were 0.7 eV too high on average, and Al₂O₃'s and HfO₂'s on silicon 0.9 to 2.3 eV too high. Nine of the alloy channels weren't compared, SiGe among them. The channel's gap, which the barrier for electrons subtracts, is unchecked, as are the density, the permittivity and the bonds.", "properties": {}}, "caveats": ["The potential feels no long-range field, and it sets where the ions near the interface end up, and so the interface's dipole. Melting eight pairs again in r²SCAN moved their mean barriers by up to 0.7 eV, and the standard errors leave that out.", "A stack has a gap if r²SCAN gives it over 0.3 eV at its one k-point. The others are averaged in, and the mean is unsound if they are the majority.", "By our own rule, a cell is partly crystallised if its cations' strongest Bragg peak is over half a perfect crystal's. Glassy ones have 0.15 to 0.4 of it, and some lie between.", "The hybrid's gaps of these glasses can miss those of real films by about 2 eV either way. Silica's is 9.9 eV against a measured 8.9 (Afanas'ev and Stesmans, 2000)."], "this_stack": {"electron_barrier_ev": 2.036, "hole_barrier_ev": 3.288, "r2scan_gap_at_one_k_point_ev": 1.059}, "mean_of_all_stacks": {"electron_barrier_ev": 2.081, "hole_barrier_ev": 3.243, "percent_with_a_gap": 100.0}, "partly_crystallised": false, "strongest_bragg_peak_of_the_cations": 0.242, "mean_atom_of_the_channel_faces": {"bonds_to_insulator_anions": 2.0, "bonds_to_insulator_cations": 0.125, "bonds_along_the_face": 0.0, "share_with_under_four_bonds": 0.0}, "largest_force_left_ev_angstrom": 0.475, "quench_ps": 13.8, "structure_from_learned_potential": {"lattice_angstrom": [[11.106, 0.0, 0.0], [0.0, 11.106, 0.0], [0.0, 0.0, 31.772]], "sites_fractional": [["Si", 0.0256, 0.0248, 0.4313], ["Ge", 0.2432, 0.2263, 0.4384], ["Si", 0.9934, 0.5007, 0.4361], ["Ge", 0.2941, 0.794, 0.4431], ["Si", 0.5186, 0.982, 0.4442], ["Ge", 0.7712, 0.3019, 0.4449], ["Si", 0.5286, 0.5197, 0.4596], ["Ge", 0.7298, 0.7333, 0.4353], ["Si", 0.1283, 0.3779, 0.396], ["Ge", 0.3999, 0.1207, 0.3985], ["Si", 0.135, 0.8797, 0.394], ["Ge", 0.3942, 0.6278, 0.3968], ["Si", 0.6116, 0.3993, 0.4007], ["Ge", 0.8783, 0.1433, 0.3957], ["Si", 0.6249, 0.8782, 0.392], ["Ge", 0.8745, 0.6215, 0.3912], ["Si", 0.0074, 0.2572, 0.3503], ["Ge", 0.2579, 0.0074, 0.3508], ["Si", 0.0069, 0.7521, 0.351], ["Ge", 0.2518, 0.5088, 0.3525], ["Si", 0.5078, 0.2565, 0.3534], ["Ge", 0.7515, 0.0082, 0.3513], ["Si", 0.5055, 0.7528, 0.3489], ["Ge", 0.7418, 0.4995, 0.3499], ["Si", 0.1223, 0.125, 0.3059], ["Ge", 0.3778, 0.375, 0.3059], ["Si", 0.1223, 0.625, 0.3059], ["Ge", 0.3778, 0.875, 0.3059], ["Si", 0.6223, 0.125, 0.3059], ["Ge", 0.8778, 0.375, 0.3059], ["Si", 0.6223, 0.625, 0.3059], ["Ge", 0.8778, 0.875, 0.3059], ["Si", 0.0027, 0.0, 0.2622], ["Ge", 0.2472, 0.25, 0.2622], ["Si", 0.0027, 0.5, 0.2622], ["Ge", 0.2472, 0.75, 0.2622], ["Si", 0.5027, 0.0, 0.2622], ["Ge", 0.7472, 0.25, 0.2622], ["Si", 0.5027, 0.5, 0.2622], ["Ge", 0.7472, 0.75, 0.2622], ["Si", 0.1223, 0.375, 0.2185], ["Ge", 0.3778, 0.125, 0.2185], ["Si", 0.1223, 0.875, 0.2185], ["Ge", 0.3778, 0.625, 0.2185], ["Si", 0.6223, 0.375, 0.2185], ["Ge", 0.8778, 0.125, 0.2185], ["Si", 0.6223, 0.875, 0.2185], ["Ge", 0.8778, 0.625, 0.2185], ["Si", 0.0027, 0.25, 0.1748], ["Ge", 0.2472, 0.0, 0.1748], ["Si", 0.0027, 0.75, 0.1748], ["Ge", 0.2472, 0.5, 0.1748], ["Si", 0.5027, 0.25, 0.1748], ["Ge", 0.7472, 0.0, 0.1748], ["Si", 0.5027, 0.75, 0.1748], ["Ge", 0.7472, 0.5, 0.1748], ["Si", 0.1223, 0.125, 0.1311], ["Ge", 0.3778, 0.375, 0.1311], ["Si", 0.1223, 0.625, 0.1311], ["Ge", 0.3778, 0.875, 0.1311], ["Si", 0.6223, 0.125, 0.1311], ["Ge", 0.8778, 0.375, 0.1311], ["Si", 0.6223, 0.625, 0.1311], ["Ge", 0.8778, 0.875, 0.1311], ["Si", 0.0029, 0.004, 0.086], ["Ge", 0.2494, 0.247, 0.0859], ["Si", 0.0051, 0.5009, 0.088], ["Ge", 0.2412, 0.7514, 0.0881], ["Si", 0.5029, 0.0059, 0.0865], ["Ge", 0.747, 0.2482, 0.0865], ["Si", 0.5011, 0.5038, 0.0878], ["Ge", 0.7414, 0.7533, 0.0899], ["Si", 0.1174, 0.3696, 0.0436], ["Ge", 0.3887, 0.1354, 0.0398], ["Si", 0.1213, 0.8746, 0.0427], ["Ge", 0.3729, 0.63, 0.0461], ["Si", 0.6193, 0.3773, 0.0452], ["Ge", 0.8791, 0.1287, 0.0411], ["Si", 0.6283, 0.8819, 0.0452], ["Ge", 0.8769, 0.6336, 0.0501], ["Si", 0.9804, 0.2749, 0.9953], ["Ge", 0.2717, 0.9834, 0.0019], ["Si", 0.9669, 0.7752, 0.0046], ["Ge", 0.2635, 0.4804, 0.0032], ["Si", 0.4895, 0.2872, 0.9942], ["Ge", 0.7571, 0.9957, 0.9961], ["Si", 0.4802, 0.7747, 0.0072], ["Ge", 0.7701, 0.4896, 0.0071], ["O", 0.0467, 0.6172, 0.8923], ["O", 0.881, 0.3807, 0.9896], ["Y", 0.039, 0.0709, 0.5899], ["O", 0.9756, 0.3788, 0.6733], ["Al", 0.1532, 0.2573, 0.5259], ["O", 0.2765, 0.2471, 0.4922], ["O", 0.3983, 0.8865, 0.9908], ["Al", 0.3267, 0.5497, 0.6201], ["O", 0.8312, 0.4901, 0.7482], ["O", 0.6622, 0.9266, 0.6863], ["O", 0.6144, 0.6254, 0.8881], ["O", 0.9864, 0.9786, 0.8905], ["Al", 0.5586, 0.8477, 0.6048], ["O", 0.2825, 0.2611, 0.9021], ["O", 0.6698, 0.7173, 0.7313], ["Al", 0.3217, 0.5561, 0.7376], ["Al", 0.6648, 0.0576, 0.7181], ["O", 0.9036, 0.4099, 0.4668], ["Y", 0.0162, 0.23, 0.7901], ["O", 0.8177, 0.2107, 0.798], ["Y", 0.4659, 0.6169, 0.8402], ["Y", 0.1562, 0.3438, 0.692], ["Y", 0.8077, 0.9443, 0.9031], ["O", 0.0539, 0.6023, 0.4661], ["O", 0.0847, 0.6869, 0.8103], ["Y", 0.2857, 0.0033, 0.6644], ["Y", 0.4388, 0.237, 0.8591], ["O", 0.7653, 0.3033, 0.6801], ["Y", 0.1324, 0.1144, 0.9028], ["Y", 0.301, 0.025, 0.7922], ["O", 0.4444, 0.6502, 0.7324], ["Al", 0.8221, 0.8769, 0.5866], ["Y", 0.7558, 0.4042, 0.8125], ["O", 0.6134, 0.7308, 0.6386], ["O", 0.334, 0.5151, 0.7927], ["O", 0.1914, 0.2099, 0.5767], ["O", 0.9085, 0.4801, 0.5613], ["O", 0.9859, 0.679, 0.9664], ["O", 0.176, 0.5864, 0.7187], ["Y", 0.0015, 0.7776, 0.4967], ["Al", 0.1651, 0.6172, 0.8511], ["Y", 0.7308, 0.0939, 0.6364], ["O", 0.3261, 0.2304, 0.8003], ["Al", 0.7492, 0.4405, 0.7057], ["Y", 0.5009, 0.8244, 0.7008], ["Al", 0.2936, 0.2785, 0.6108], ["O", 0.0358, 0.1824, 0.7179], ["O", 0.6466, 0.5125, 0.5825], ["O", 0.5772, 0.1528, 0.6855], ["O", 0.8441, 0.783, 0.8544], ["Al", 0.5873, 0.5871, 0.7467], ["O", 0.4302, 0.4555, 0.8876], ["Al", 0.2854, 0.4188, 0.9044], ["Y", 0.0303, 0.8848, 0.8316], ["O", 0.9478, 0.7575, 0.7222], ["Al", 0.607, 0.5736, 0.6314], ["O", 0.0686, 0.6916, 0.5525], ["O", 0.4471, 0.2926, 0.6007], ["O", 0.9037, 0.9682, 0.5516], ["O", 0.8181, 0.7255, 0.5697], ["O", 0.3773, 0.3793, 0.9852], ["O", 0.432, 0.8963, 0.6336], ["O", 0.7972, 0.7535, 0.4861], ["O", 0.0465, 0.2223, 0.8558], ["Y", 0.298, 0.793, 0.5778], ["Y", 0.4814, 0.3218, 0.6778], ["O", 0.5608, 0.2691, 0.9512], ["O", 0.2153, 0.7618, 0.9512], ["O", 0.3887, 0.5163, 0.4729], ["O", 0.2067, 0.5051, 0.9491], ["O", 0.7184, 0.2511, 0.5918], ["Y", 0.7277, 0.7918, 0.7959], ["O", 0.1345, 0.3747, 0.7628], ["Y", 0.9829, 0.9749, 0.7273], ["O", 0.4391, 0.0455, 0.844], ["O", 0.0316, 0.2401, 0.9498], ["O", 0.6287, 0.5731, 0.7997], ["Y", 0.8, 0.747, 0.6756], ["O", 0.517, 0.8662, 0.9003], ["Al", 0.548, 0.9369, 0.8508], ["O", 0.4068, 0.9013, 0.4626], ["O", 0.2411, 0.0189, 0.9498], ["O", 0.1898, 0.9488, 0.6011], ["Y", 0.6519, 0.658, 0.5321], ["Y", 0.6224, 0.4295, 0.91], ["Al", 0.9097, 0.2257, 0.6869], ["O", 0.1299, 0.9147, 0.6886], ["O", 0.7442, 0.2568, 0.4983], ["O", 0.6763, 0.9456, 0.5891], ["O", 0.4672, 0.5156, 0.6459], ["O", 0.5069, 0.7708, 0.5603], ["O", 0.9593, 0.645, 0.6356], ["Y", 0.1041, 0.7247, 0.6736], ["Y", 0.0032, 0.3935, 0.8798], ["O", 0.2112, 0.9581, 0.8561], ["Y", 0.3123, 0.8624, 0.9068], ["O", 0.3719, 0.9546, 0.7279], ["O", 0.5459, 0.8094, 0.8181], ["O", 0.1883, 0.4621, 0.8628], ["O", 0.5979, 0.4428, 0.7232], ["Al", 0.596, 0.7444, 0.9234], ["O", 0.3422, 0.3955, 0.7241], ["O", 0.9507, 0.962, 0.4695], ["O", 0.9897, 0.2186, 0.5299], ["O", 0.2954, 0.6972, 0.8653], ["O", 0.8205, 0.0925, 0.7055], ["O", 0.8109, 0.4558, 0.881], ["O", 0.1114, 0.4089, 0.5193], ["O", 0.8671, 0.9503, 0.79], ["O", 0.2419, 0.4191, 0.6314], ["O", 0.2246, 0.768, 0.4942], ["O", 0.7265, 0.5402, 0.9581], ["Al", 0.2864, 0.3675, 0.7786], ["O", 0.8915, 0.8929, 0.9912], ["O", 0.9241, 0.1744, 0.6325], ["O", 0.6037, 0.4722, 0.5009], ["O", 0.3234, 0.5871, 0.5664], ["O", 0.6939, 0.0071, 0.8515], ["O", 0.2713, 0.6918, 0.6375], ["O", 0.1018, 0.0229, 0.7824], ["O", 0.6105, 0.323, 0.8511], ["Al", 0.7584, 0.0663, 0.8032], ["Y", 0.5873, 0.3389, 0.5544], ["Y", 0.8431, 0.3876, 0.6202], ["O", 0.1228, 0.1187, 0.451], ["O", 0.288, 0.2041, 0.6614], ["Al", 0.9477, 0.6316, 0.5811], ["Al", 0.9551, 0.3782, 0.5212], ["Y", 0.8031, 0.0664, 0.5023], ["O", 0.6208, 0.0243, 0.4772], ["Y", 0.8398, 0.6426, 0.9048], ["O", 0.7399, 0.5375, 0.661], ["O", 0.8756, 0.9071, 0.6368], ["O", 0.5187, 0.696, 0.9676], ["O", 0.5949, 0.6573, 0.4592], ["Al", 0.123, 0.6471, 0.9398], ["O", 0.7411, 0.7906, 0.9348], ["Y", 0.2286, 0.563, 0.509], ["O", 0.9574, 0.4255, 0.8149], ["O", 0.6403, 0.0239, 0.7701], ["Y", 0.0145, 0.5551, 0.7641]]}, "structure_after_r2scan": {"lattice_angstrom": [[11.106, 0.0, 0.0], [0.0, 11.106, 0.0], [0.0, 0.0, 31.772]], "sites_fractional": [["Si", 0.0201, 0.0332, 0.4386], ["Ge", 0.2441, 0.2325, 0.4391], ["Si", 0.986, 0.4984, 0.4314], ["Ge", 0.278, 0.8042, 0.4458], ["Si", 0.5136, 0.9841, 0.4466], ["Ge", 0.7677, 0.2865, 0.4375], ["Si", 0.5336, 0.4989, 0.4477], ["Ge", 0.736, 0.7272, 0.4322], ["Si", 0.1244, 0.3729, 0.3955], ["Ge", 0.3965, 0.1209, 0.3997], ["Si", 0.1289, 0.8935, 0.397], ["Ge", 0.3552, 0.6446, 0.3971], ["Si", 0.6197, 0.3835, 0.3935], ["Ge", 0.8821, 0.1378, 0.3952], ["Si", 0.623, 0.8769, 0.3953], ["Ge", 0.8765, 0.6238, 0.3869], ["Si", 0.0056, 0.2543, 0.3492], ["Ge", 0.2574, 0.008, 0.3511], ["Si", 0.0099, 0.757, 0.3506], ["Ge", 0.2448, 0.5023, 0.3511], ["Si", 0.5031, 0.2498, 0.3512], ["Ge", 0.7496, 0.0037, 0.3517], ["Si", 0.5041, 0.7484, 0.3516], ["Ge", 0.7443, 0.499, 0.3468], ["Si", 0.1223, 0.125, 0.3059], ["Ge", 0.3778, 0.375, 0.3059], ["Si", 0.1223, 0.625, 0.3059], ["Ge", 0.3778, 0.875, 0.3059], ["Si", 0.6223, 0.125, 0.3059], ["Ge", 0.8778, 0.375, 0.3059], ["Si", 0.6223, 0.625, 0.3059], ["Ge", 0.8778, 0.875, 0.3059], ["Si", 0.0027, 0.0, 0.2622], ["Ge", 0.2472, 0.25, 0.2622], ["Si", 0.0027, 0.5, 0.2622], ["Ge", 0.2472, 0.75, 0.2622], ["Si", 0.5027, 0.0, 0.2622], ["Ge", 0.7472, 0.25, 0.2622], ["Si", 0.5027, 0.5, 0.2622], ["Ge", 0.7472, 0.75, 0.2622], ["Si", 0.1223, 0.375, 0.2185], ["Ge", 0.3778, 0.125, 0.2185], ["Si", 0.1223, 0.875, 0.2185], ["Ge", 0.3778, 0.625, 0.2185], ["Si", 0.6223, 0.375, 0.2185], ["Ge", 0.8778, 0.125, 0.2185], ["Si", 0.6223, 0.875, 0.2185], ["Ge", 0.8778, 0.625, 0.2185], ["Si", 0.0027, 0.25, 0.1748], ["Ge", 0.2472, 0.0, 0.1748], ["Si", 0.0027, 0.75, 0.1748], ["Ge", 0.2472, 0.5, 0.1748], ["Si", 0.5027, 0.25, 0.1748], ["Ge", 0.7472, 0.0, 0.1748], ["Si", 0.5027, 0.75, 0.1748], ["Ge", 0.7472, 0.5, 0.1748], ["Si", 0.1223, 0.125, 0.1311], ["Ge", 0.3778, 0.375, 0.1311], ["Si", 0.1223, 0.625, 0.1311], ["Ge", 0.3778, 0.875, 0.1311], ["Si", 0.6223, 0.125, 0.1311], ["Ge", 0.8778, 0.375, 0.1311], ["Si", 0.6223, 0.625, 0.1311], ["Ge", 0.8778, 0.875, 0.1311], ["Si", 0.0057, 0.9995, 0.0853], ["Ge", 0.2506, 0.2435, 0.085], ["Si", 0.0056, 0.4981, 0.0862], ["Ge", 0.2434, 0.7461, 0.0866], ["Si", 0.5035, 0.0024, 0.0864], ["Ge", 0.7496, 0.2456, 0.0859], ["Si", 0.5028, 0.5006, 0.0868], ["Ge", 0.7449, 0.7479, 0.0896], ["Si", 0.116, 0.3603, 0.0409], ["Ge", 0.3852, 0.1242, 0.0378], ["Si", 0.1184, 0.8653, 0.0402], ["Ge", 0.3734, 0.6217, 0.0427], ["Si", 0.6214, 0.3729, 0.0434], ["Ge", 0.8795, 0.1203, 0.0402], ["Si", 0.6262, 0.8737, 0.046], ["Ge", 0.8735, 0.626, 0.0463], ["Si", 0.9793, 0.2607, 0.9919], ["Ge", 0.2732, 0.9663, 0.9986], ["Si", 0.9639, 0.7653, 0.9999], ["Ge", 0.2658, 0.4647, 0.0003], ["Si", 0.4914, 0.2743, 0.9947], ["Ge", 0.752, 0.987, 0.9979], ["Si", 0.486, 0.7658, 0.0048], ["Ge", 0.771, 0.4785, 0.0017], ["O", 0.0489, 0.6017, 0.888], ["O", 0.8842, 0.3699, 0.9847], ["Y", 0.0362, 0.9766, 0.6073], ["O", 0.9667, 0.3184, 0.6597], ["Al", 0.1275, 0.2216, 0.5174], ["O", 0.2779, 0.2653, 0.4919], ["O", 0.4009, 0.8716, 0.9854], ["Al", 0.3249, 0.506, 0.6133], ["O", 0.835, 0.431, 0.7374], ["O", 0.65, 0.8813, 0.6794], ["O", 0.6038, 0.5881, 0.884], ["O", 0.9693, 0.9345, 0.8838], ["Al", 0.567, 0.7997, 0.5967], ["O", 0.2703, 0.2243, 0.8971], ["O", 0.6659, 0.6612, 0.7223], ["Al", 0.3132, 0.507, 0.7327], ["Al", 0.6488, 0.0083, 0.7134], ["O", 0.8857, 0.4085, 0.4572], ["Y", 0.0057, 0.187, 0.785], ["O", 0.8086, 0.1657, 0.7927], ["Y", 0.462, 0.5742, 0.8356], ["Y", 0.1442, 0.2975, 0.6851], ["Y", 0.7986, 0.9418, 0.9091], ["O", 0.0429, 0.5977, 0.4627], ["O", 0.095, 0.6447, 0.8035], ["Y", 0.2986, 0.96, 0.6576], ["Y", 0.4303, 0.1993, 0.8552], ["O", 0.7483, 0.2526, 0.6658], ["Y", 0.1215, 0.0731, 0.8985], ["Y", 0.2929, 0.9761, 0.7911], ["O", 0.4386, 0.5955, 0.725], ["Al", 0.8225, 0.8294, 0.583], ["Y", 0.7499, 0.3598, 0.8083], ["O", 0.6219, 0.6806, 0.6287], ["O", 0.3273, 0.4634, 0.7869], ["O", 0.1737, 0.174, 0.5673], ["O", 0.8932, 0.4445, 0.5551], ["O", 0.9901, 0.6652, 0.9635], ["O", 0.1688, 0.5398, 0.7127], ["Y", 0.9869, 0.7717, 0.5019], ["Al", 0.1654, 0.5845, 0.8479], ["Y", 0.7045, 0.0514, 0.6319], ["O", 0.3166, 0.1815, 0.7954], ["Al", 0.7472, 0.3893, 0.6948], ["Y", 0.4959, 0.7644, 0.6908], ["Al", 0.2799, 0.2328, 0.602], ["O", 0.0195, 0.1377, 0.7113], ["O", 0.6393, 0.4589, 0.5724], ["O", 0.5572, 0.1043, 0.6802], ["O", 0.8529, 0.6945, 0.8321], ["Al", 0.5812, 0.5333, 0.7392], ["O", 0.4239, 0.4116, 0.8826], ["Al", 0.2788, 0.3827, 0.9018], ["Y", 0.0156, 0.8348, 0.826], ["O", 0.9513, 0.7208, 0.7154], ["Al", 0.6113, 0.5224, 0.6223], ["O", 0.066, 0.6416, 0.5472], ["O", 0.4372, 0.2436, 0.5933], ["O", 0.9203, 0.9143, 0.5517], ["O", 0.8201, 0.6812, 0.5641], ["O", 0.3799, 0.3645, 0.9813], ["O", 0.4399, 0.8483, 0.6241], ["O", 0.7946, 0.7365, 0.4841], ["O", 0.0333, 0.1789, 0.8511], ["Y", 0.3111, 0.7527, 0.5709], ["Y", 0.4702, 0.2806, 0.6703], ["O", 0.5632, 0.2482, 0.9519], ["O", 0.2273, 0.725, 0.9478], ["O", 0.3926, 0.5361, 0.4408], ["O", 0.2027, 0.4756, 0.9455], ["O", 0.708, 0.1778, 0.5725], ["Y", 0.7204, 0.7422, 0.7871], ["O", 0.1274, 0.3258, 0.756], ["Y", 0.9747, 0.9325, 0.7221], ["O", 0.4369, 0.0036, 0.84], ["O", 0.021, 0.2142, 0.9454], ["O", 0.6205, 0.5221, 0.7921], ["Y", 0.8039, 0.6891, 0.6699], ["O", 0.5134, 0.8305, 0.8963], ["Al", 0.5482, 0.8945, 0.8466], ["O", 0.4001, 0.9006, 0.4636], ["O", 0.2341, 0.9877, 0.9456], ["O", 0.2097, 0.902, 0.5928], ["Y", 0.6548, 0.6122, 0.5253], ["Y", 0.6209, 0.3952, 0.9066], ["Al", 0.8947, 0.1744, 0.679], ["O", 0.1114, 0.8953, 0.6705], ["O", 0.7454, 0.2597, 0.4922], ["O", 0.6815, 0.9028, 0.5824], ["O", 0.4686, 0.471, 0.6367], ["O", 0.5168, 0.7271, 0.5511], ["O", 0.9667, 0.6042, 0.6308], ["Y", 0.1069, 0.6854, 0.6688], ["Y", 0.9991, 0.3502, 0.8762], ["O", 0.2016, 0.9229, 0.8521], ["Y", 0.3131, 0.8309, 0.9035], ["O", 0.3644, 0.8902, 0.7177], ["O", 0.5437, 0.7655, 0.8141], ["O", 0.1791, 0.4292, 0.8608], ["O", 0.596, 0.3945, 0.7127], ["Al", 0.5988, 0.7119, 0.9182], ["O", 0.334, 0.3463, 0.7173], ["O", 0.942, 0.9604, 0.4729], ["O", 0.9551, 0.1986, 0.5249], ["O", 0.2981, 0.6631, 0.86], ["O", 0.8033, 0.0481, 0.6996], ["O", 0.8082, 0.4156, 0.8756], ["O", 0.083, 0.3764, 0.5069], ["O", 0.8591, 0.9064, 0.7836], ["O", 0.2404, 0.3758, 0.625], ["O", 0.2236, 0.7483, 0.4952], ["O", 0.7292, 0.5192, 0.9508], ["Al", 0.2792, 0.3169, 0.7721], ["O", 0.8822, 0.8766, 0.982], ["O", 0.9002, 0.1151, 0.6248], ["O", 0.5531, 0.4429, 0.4938], ["O", 0.3188, 0.5425, 0.5589], ["O", 0.6948, 0.9637, 0.8484], ["O", 0.2744, 0.6491, 0.6317], ["O", 0.0975, 0.9724, 0.7753], ["O", 0.6057, 0.2816, 0.848], ["Al", 0.7509, 0.0202, 0.7988], ["Y", 0.5652, 0.2959, 0.5445], ["Y", 0.8443, 0.314, 0.6066], ["O", 0.1184, 0.1276, 0.4621], ["O", 0.2707, 0.1565, 0.6524], ["Al", 0.9456, 0.5846, 0.5771], ["Al", 0.9267, 0.3517, 0.5114], ["Y", 0.7949, 0.0707, 0.5179], ["O", 0.6068, 0.0363, 0.4809], ["Y", 0.8416, 0.6097, 0.8942], ["O", 0.7453, 0.4862, 0.65], ["O", 0.8812, 0.8507, 0.6329], ["O", 0.5411, 0.6863, 0.9677], ["O", 0.6154, 0.6232, 0.4512], ["Al", 0.1223, 0.6206, 0.9371], ["O", 0.7462, 0.7655, 0.9172], ["Y", 0.1998, 0.5335, 0.5067], ["O", 0.9527, 0.3797, 0.8099], ["O", 0.6312, 0.9783, 0.7658], ["Y", 0.0112, 0.5107, 0.7615]]}, "definitions": "The barrier for holes is the channel's valence edge less the insulator's, and that for electrons is the insulator's conduction edge less the channel's. By our own rule, the glass's valence edge passes over one filled level for every 20 anions, which in oxides usually puts it 0.2 to 0.7 eV under the highest, and with nitrogen can put it further. Its conduction edge passes over up to as many empty levels that are spread over fewer than ten atoms.", "run_times": ["r²SCAN and HSE06 on the channel's crystal in our DFT code (8 atoms): 40 s on 16 vCPUs (AMD EPYC).", "melt, quench and vibrations of the glass with PET-MAD, 6 runs (105 atoms): 1,989 to 2,184 s each on 4 vCPUs (AMD EPYC).", "r²SCAN relaxation of the glass in our DFT code, 6 runs (105 atoms): 94 to 702 s each on 16 vCPUs (AMD EPYC, Intel Xeon).", "levels of the glass in our DFT code, once with HSE06 and twice with dielectric-dependent PBE0, 6 runs (105 atoms): 182 to 399 s each on 16 vCPUs (AMD EPYC, Intel Xeon).", "melt and quench of the insulator on the channel with PET-MAD, 10 runs (229 atoms): 606 to 3,458 s each on 16 vCPUs (AMD EPYC, Intel Xeon).", "r²SCAN relaxation of the stack in our DFT code, 10 runs (229 atoms): 136 to 400 s each on 16 vCPUs (AMD EPYC, Intel Xeon)."]}